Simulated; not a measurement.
{"formula": "Ba4Bi2O9", "space_group": "P-1", "property": "relaxed structure and formation energy", "method": {"name": "r²SCAN", "program": "dft", "known_error": "On oxides and halides in our tests, it missed measured formation enthalpies by 0.07 eV per atom and volumes by 1% on average. Its competing phases and elements may have used any of our builds. Put on one zero, their energies agreed within 0.13 meV per atom in nine of ten, but about one magnetic run in fifty ended in another state."}, "notes": ["The values with spin–orbit coupling rest on a further run, with no atom moved. All the others leave it out. In our tests on four compounds of Pb, formation energies lay 0.12 eV per atom below measured enthalpies on average without the coupling, and 0.03 below with it.", "The hull is built from a list of measured and predicted phases of these elements, in the same method. Most of those were relaxed by a learned potential and then loosely by DFT, which in a few left the potential's cell as it was.", "Without spin–orbit coupling, which lowers free atoms of Tl, Pb, Bi and Po, the cohesive energy is too high.", "A label such as Ba1 counts that element's sites, in the structure's order.", "The formation energy is relative to bcc Ba, rhombohedral Bi and O₂ molecules.", "Our list of phases has no other structure of this formula, so none was compared.", "The gap in r²SCAN is typically 20 to 30% too narrow, by our tests."], "structure": {"cell": {"a": 6.242, "b": 8.797, "c": 11.012, "alpha": 113.94, "beta": 105.86, "gamma": 90.93}, "sites": [["Ba", "2i", 0.151, 0.3879, 0.3097], ["Ba", "2i", 0.1507, 0.9104, 0.3111], ["Ba", "2i", 0.3263, 0.3265, 0.6594], ["Ba", "2i", 0.4948, 0.7435, 0.9952], ["Bi", "1a", 0, 0, 0], ["Bi", "1c", 0, 0.5, 0], ["Bi", "2i", 0.3484, 0.8445, 0.6771], ["O", "2i", 0.0547, 0.7604, 1.0048], ["O", "2i", 0.0675, 0.8115, 0.5141], ["O", "2i", 0.1261, 0.9347, 0.8263], ["O", "2i", 0.2238, 0.425, 0.8883], ["O", "2i", 0.2553, 0.5732, 0.1871], ["O", "2i", 0.2858, 0.6229, 0.687], ["O", "2i", 0.3267, 0.112, 0.1364], ["O", "2i", 0.4318, 0.2324, 0.4375], ["O", "2i", 0.4349, 0.0906, 0.7291]], "relaxed_in": "r²SCAN", "before_relaxation": {"source": "a guess, made by putting other elements into another crystal's structure, and relaxing or resizing it with learned potentials", "space_group": "P-1", "cell": {"a": 6.274, "b": 8.742, "c": 11.012, "alpha": 112.88, "beta": 106.27, "gamma": 91.01}, "sites": [["Ba", "2i", 0.1422, 0.3823, 0.2993], ["Ba", "2i", 0.1521, 0.9033, 0.3099], ["Ba", "2i", 0.3233, 0.3282, 0.6535], ["Ba", "2i", 0.4992, 0.7409, 0.9978], ["Bi", "1a", 0, 0, 0], ["Bi", "1c", 0, 0.5, 0], ["Bi", "2i", 0.3529, 0.8458, 0.6781], ["O", "2i", 0.0616, 0.7573, 0.9996], ["O", "2i", 0.0731, 0.8053, 0.5118], ["O", "2i", 0.1216, 0.9453, 0.827], ["O", "2i", 0.1982, 0.4136, 0.8732], ["O", "2i", 0.2749, 0.5626, 0.1757], ["O", "2i", 0.2887, 0.6315, 0.7], ["O", "2i", 0.328, 0.1107, 0.1331], ["O", "2i", 0.4256, 0.2319, 0.4325], ["O", "2i", 0.4359, 0.0914, 0.7259]]}}, "values": {"formation_energy_eV_per_atom": -2.152, "energy_above_hull_meV_per_atom": 0, "cohesive_energy_eV_per_atom": 4.7, "band_gap_eV": 1.36, "gap_is_direct": true, "least_direct_gap_eV": 1.36, "density_g_per_cm3": 7.02, "volume_Å3_per_atom": 17.53, "magnetic_order": "none", "formation_energy_with_spin_orbit_eV_per_atom": -2.092, "band_gap_with_spin_orbit_eV": 1.39, "least_direct_gap_with_spin_orbit_eV": 1.39, "dimensions_of_bonding": 3, "is_polar": false, "nearest_neighbours_Å": {"Bi–O": 2.02, "Ba–O": 2.52}, "neighbours": {"Ba1": "12 O (6 at 2.67 to 3.03 and 6 at 3.51 to 3.73 Å) and 1 Bi at 3.59 Å [distorted BaO₁₂ cuboctahedron]", "Ba2": "8 O at 2.73 to 3.27 Å [1 more O at 3.45 Å]", "Ba3": "6 O at 2.52 to 2.60 Å [BaO₆ octahedron, angles 76 to 101°]", "Ba4": "11 O at 2.68 to 3.47 Å [1 more O at 3.63 Å]", "Bi1 and Bi2": "6 O at 2.05 to 2.29 Å", "Bi3": "6 O (4 at 2.02 to 2.05 and 2 at 2.34 to 2.35 Å)", "O1 and O3": "2 Bi at 2.13 to 2.34 Å (163 to 164° apart) and 3 Ba at 2.73 to 3.19 Å", "O2 and O6": "1 Bi at 2.03 to 2.05 Å and 5 Ba (3 at 2.52 to 3.04 and 2 at 3.51 to 3.65 Å)", "O4 and O5": "1 Bi at 2.05 to 2.07 Å and 4 Ba (3 at 2.58 to 2.89 and 1 at 3.27 to 3.40 Å)", "O7": "2 Bi at 2.11 and 2.35 Å (156° apart) and 3 Ba (1 at 2.70, 1 at 2.86 and 1 at 3.31 Å)", "O8 and O9": "1 Bi at 2.02 to 2.05 Å and 3 Ba at 2.52 to 2.89 Å"}, "shortest_distances_of_other_pairs_Å": {"Ba–Ba": 3.77}, "lowest_mixture_of_other_formulas": [{"formula": "Ba5Bi2O9(O2)", "space_group": "C2", "share_of_atoms": 0.6, "formation_energy_eV_per_atom": -2.136, "structure_is_by_analogy": true}, {"formula": "Ba3Bi2O7", "space_group": "P2_1/m", "share_of_atoms": 0.4, "formation_energy_eV_per_atom": -2.144, "structure_is_by_analogy": true}], "energy_above_that_mixture_meV_per_atom": -12}, "notes_on_the_results": {"notes": ["DFT reaches this structure both by itself and after a learned potential has taken the relaxation's first steps. No distortion of lower symmetry was looked for, except any that an order of spins or orbitals brings, so the crystal may be unstable against one.", "Through its 6 to 12 O, each Ba shares faces with 3 to 9 Ba and 0 to 5 Bi, edges with 0 to 5 Ba and 0 to 3 Bi, and corners with 0 to 10 Ba and 0 to 6 Bi. Through its 6 O, Bi1 shares faces with 6 Ba, edges with 2 Ba, and corners with 6 Bi (Bi–O–Bi 156 to 164°). Through its 6 O, Bi2 shares faces with 6 Ba, edges with 2 Ba, and corners with 4 Ba and 2 Bi (Bi–O–Bi 163°). Through its 6 O, Bi3 shares faces with 5 Ba, edges with 2 Ba, and corners with 5 Ba and 2 Bi (Bi–O–Bi 156 to 164°).", "No moments survive from a start with parallel spins.", "The band gap is direct, at Γ."]}, "run_times": {"relaxation_and_ground_state": ["The learned potential PET-MAD, first guess at the structure, which DFT may not use (30 atoms): 20 s on 4 vCPUs (AMD EPYC).", "r²SCAN single point, 3 runs (30 atoms): from 8 s (20 k-points, spin-polarised) to 28 s (84 k-points) on 16 vCPUs, summing to 53 s.", "r²SCAN single point (30 atoms, 16 k-points): 17 s on 4 vCPUs (AMD EPYC).", "r²SCAN relaxation, 2 runs (30 atoms): 15 s (18 k-points, 6 steps) and 25 s (24 k-points, 8 steps) on 16 vCPUs (AMD EPYC).", "r²SCAN single point with band energies, 2 runs (30 atoms, 20 k-points): 6 s (bands at 16 k-points) and 18 s (bands at 84 k-points) on 16 vCPUs (AMD EPYC).", "r²SCAN+SOC single point with band energies (30 atoms, 16 k-points, bands at 13 k-points): 32 s on 16 vCPUs (AMD EPYC).", "Together these used 42 vCPU-minutes."]}}